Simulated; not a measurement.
{"formula": "LaScMoO6", "space_group": "P312", "property": "second-order optical susceptibility", "method": {"name": "r²SCAN perturbation theory to third order, for the electrons at low frequency with the ions held", "program": "The DFT code, with our own scripts for the figures over directions", "known_error": "In our tests on 17 crystals with gaps over 1.5 eV in r²SCAN, a main entry was typically 15% from the one measured with infrared light and at worst 3 times it, in NaNO₂, and small entries were far rougher."}, "notes": ["The response has local fields but no excitons, and keeps r²SCAN's own gap, which is about 3.0 eV on its k-mesh, though a mesh can miss the band edges.", "d is half of χ⁽²⁾, in Voigt's notation with x along a and z along c. Symmetry, and Kleinman's at low frequency, gives the entries that aren't listed, and all change sign in the inverted crystal.", "A powder's d is Kurtz and Perry's root mean square over orientations, which ignores phase matching. The largest d is a size, without its sign.", "Miller's ratio is the powder's d over the cube of the mean linear susceptibility.", "A direction in square brackets is a lattice vector's.", "The remaining notes are on the crystal's structure and ground state.", "The gap in r²SCAN is typically 20 to 30% too narrow, by our tests."], "values": {"powder_d_pm_per_V": 1.93, "largest_d_with_pump_and_harmonic_polarised_alike_pm_per_V": 2.79, "light_polarised_for_that_d": "along [1 −1 0]", "d_pm_per_V": {"d22": -2.79}, "refractive_indices_for_light_polarised": {"across c": 2.23, "along c": 2.079}, "miller_ratio_pm_per_V": 0.036}, "structure": {"cell": {"a": 5.301, "c": 5.112}, "sites": [["La", "1a", 0, 0, 0], ["Sc", "1d", "1/3", "2/3", 0.5], ["Mo", "1f", "2/3", "1/3", 0.5], ["O", "6l", 0.3808, 0.0236, 0.7123]], "relaxed_in": "r²SCAN", "starting_structure": "a calculated one from the Alexandria database"}, "ground_state": {"method": "r²SCAN", "program": "dft", "energy_above_hull_meV_per_atom": 66, "magnetic_order": "none"}, "run_times": {"this_property": ["r²SCAN DFPT Raman tensors and χ⁽²⁾ with their ground state (9 atoms, 5×5×5 k-mesh, further k-points of its own for the field's response): 61 s on 16 vCPUs (Intel Xeon)."]}}